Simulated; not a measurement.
{"formula": "Pb2NbO2(SeO3)2Cl", "space_group": "P2_1", "property": "point defect", "of": {"defect": "Nd on Pb's site", "site": ["Pb", "2a", 0.3122, 0.4523, 0.5213]}, "method": {"name": "HSE06 supercell at one k-point, with the atoms held where r²SCAN left them after a search in PBEsol, and corrected for its size, with the 4f electrons of Nd held in the core, as many as Nd³⁺ has", "program": "VASP 6.6.1, with our DFT code for the band gap and the permittivities, and pydefect 0.10.1 for the correction", "known_error": "This sort of defect wasn't checked systematically, but donors' levels deeper than 0.1 eV were 0.3 eV from measured ones on average, and anion vacancies' 0.5 eV; any level at which the 4f shell of Nd gains or loses an electron is missing, and so is any charge that needs one."}, "notes": ["Charges from +1 to −1 were calculated, in a supercell of 56 atoms whose images lie 10.2 Å apart. There, at one mean-value k-point, away from Γ, VASP relaxed eleven defect structures with PBEsol, and then, with r²SCAN, the best at each charge that the defect held. A relaxation stops, often at its first step in the second functional, once it is predicted to gain under 4 meV more in the first or 8 meV in the second, and that gain is counted. One that runs out of steps may have up to 50 meV left. The size correction (after Kumagai and Oba) uses a static permittivity of 13 to 29 by axis. Of two sites it is on the one that is lowest at a charge of +1, by 0.54 eV in PBEsol. Its other charges were started only there, and on another site its levels may differ.", "Only the nearest neighbours are listed, so longer bonds may be left out.", "In such a compound of Nb and Pb, HSE06's gap may be too wide as well as too narrow, and the levels' depths err with it.", "The remaining notes are on the crystal's structure and ground state.", "The gap in r²SCAN is typically 20 to 30% too narrow, by our tests."], "caution": "Some of these results are doubtful; see the notes after them.", "values": {"host_band_gap_eV": 3.59, "stable_charges": null, "transition_levels": [{"charges": "+1/0", "above_valence_band_eV": null, "below_conduction_band_eV": null}]}, "structure": {"cell": {"a": 8.656, "b": 5.429, "c": 10.803, "beta": 112.31}, "sites": [["Pb", "2a", 0.1837, 0, 0.202], ["Pb", "2a", 0.3122, 0.4523, 0.5213], ["Nb", "2a", 0.342, 0.4465, 0.9302], ["Se", "2a", 0.1142, 0.9479, 0.7932], ["Se", "2a", 0.483, 0.4443, 0.2715], ["Cl", "2a", 0.1421, 0.9306, 0.4523], ["O", "2a", 0.0918, 0.3998, 0.2654], ["O", "2a", 0.1262, 0.2184, 0.8807], ["O", "2a", 0.1759, 0.7344, 0.923], ["O", "2a", 0.3185, 0.3815, 0.1267], ["O", "2a", 0.3289, 0.505, 0.7648], ["O", "2a", 0.421, 0.6967, 0.3339], ["O", "2a", 0.4383, 0.2198, 0.3672], ["O", "2a", 0.4695, 0.1415, 0.9637]], "relaxed_in": "r²SCAN", "starting_structure": "a measured one from the Crystallography Open Database"}, "ground_state": {"method": "r²SCAN", "program": "our DFT code", "energy_above_hull_meV_per_atom": 0, "magnetic_order": "none"}, "notes_on_the_results": {"notes": ["VASP then ran HSE06 on two of the defect's structures and on the perfect cell, with the atoms held. Those are the states that were stable in r²SCAN or might become so, and the hybrid hasn't tested any other charge. The valence-band top is the perfect cell's highest level, moved by r²SCAN's step from its k-point to the true top, and the gap of 3.6 eV is HSE06's by our DFT code. These values leave out spin–orbit coupling, which hardly changes the ground state's gap.", "The study in r²SCAN has these doubts. An electron traps itself beside it by 0.24 eV, and in the perfect crystal by 0.17 eV, so the defect hardly binds it, and the energy and levels at a charge of 0 aren't counted. The hybrid ran only on its structures, so a level beside a charge of 0 isn't settled here either.", "As the Fermi level rises through the gap, the defect's charge seems to go from +1 to 0. (+1/0) isn't settled, and came out 3.35 eV above the valence-band top and 0.24 eV below the conduction-band bottom. No negative state was found to be stable in the gap (but no starting structure put a second electron into the first one's distortion).", "Counting from the valence-band top, the study from r²SCAN's energies, in the same gap, has (+1/0) at 3.35 eV. That study's energy at a charge of 0 isn't plain r²SCAN's, whose self-interaction tends to spread a carrier. The trapped electron's energy is taken from its orbital, as calculated in the same structure without that carrier. Not all of that study's levels are settled.", "At a charge of +1, it has 6 O at 2.42 to 2.59 Å and 2 Cl at 2.86 to 2.94 Å, where Pb had 6 O at 2.50 to 2.86 Å and 2 Cl at 2.94 to 3.15 Å. At a charge of 0, with one unpaired electron and 71% of the atoms' spin on one Nb, it has 6 O at 2.42 to 2.61 Å and 2 Cl at 2.87 to 2.95 Å, where Pb had 6 O at 2.50 to 2.86 Å and 2 Cl at 2.94 to 3.15 Å.", "At a charge of 0, HSE06 leaves a force of 2.1 eV/Å, net of any in the perfect cell, on an atom, so that state might gain up to some tenths of an eV by relaxing.", "The 4f electrons of Nd are held in the core, so any band edge, level or trapping that they would bring is left out. At a charge of −1 the extra electrons spread widely from each of the search's usual starting structures that settled in PBEsol, whose conduction band lies too low. So four distorted starting structures were relaxed again at a k-point where that band lies 0.33 eV higher. None gave a settled structure with those electrons localised in the gap. A DX centre isn't ruled out."]}, "run_times": {"this_property": ["Our DFT code, r²SCAN single point (28 atoms, 24 k-points): 23 s on 4 vCPUs (AMD EPYC).", "Our DFT code, r²SCAN single point (28 atoms, 96 k-points): 22 s on 16 vCPUs (AMD EPYC).", "Our DFT code, HSE06 single point with band energies (28 atoms, 30 k-points, bands at 2 k-points): 3.6 min on 32 vCPUs (Intel Xeon).", "Our DFT code, r²SCAN single point with band energies (28 atoms, 50 k-points, bands at 4 k-points): 15 s on 16 vCPUs (AMD EPYC).", "Our DFT code, r²SCAN DFPT Γ-point phonons, permittivity and Born charges with their ground state (28 atoms, 36 k-points, further k-points of its own for the field's response): 2.9 min on 16 vCPUs (AMD EPYC).", "pydefect, finite-size charge corrections, 14 runs: 2 to 3 s each on 4 vCPUs (AMD EPYC), summing to 29 s.", "Its runs, timed or not, include those on the perfect crystal, and the semilocal search for the defect's structures."]}}